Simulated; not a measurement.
{"formula": "LaCeGeCl2", "space_group": "P3m1", "property": "magnetic ordering temperature, exchange couplings and magnons", "method": {"name": "r²SCAN+rVV10 fit to collinear orders' energies, with a classical Monte Carlo", "program": "The DFT code and UppASD 6.0.2", "known_error": "Our tests had too few crystals with such spins to give its error."}, "notes": ["These values belong to the calculated collinear order, which may well not be the real one, and another order would have others.", "The couplings are from the energies of collinear orders, with the relaxed crystal held. 14 runs were made, in cells of up to 20 atoms. The k-meshes have 32 to 98 points.", "The Curie–Weiss temperature is much rougher than an ordering temperature, and can have the wrong sign where couplings compete.", "With the same couplings, quantum spins S would have mean-field and Curie–Weiss temperatures (S + 1)/S times as large as these classical ones.", "The remaining notes are on the crystal's structure and ground state.", "r²SCAN leaves the 4f electron of trivalent Ce at the Fermi level, which can make an insulator a metal. A partly filled 4f shell has several states in r²SCAN, and a calculation can end in one that is up to 0.1 eV per atom above the lowest.", "Beside the open 4f shell of trivalent Ce, Eu or Yb, the gap in r²SCAN+rVV10 usually opens at the 4f levels, and was 4 to 8 times too narrow in our tests on five oxides.", "r²SCAN+rVV10 can choose the wrong magnetic order, or give one to a crystal that really has none."], "caution": "Some of these results are doubtful; see the notes after them.", "values": {"neel_temperature_K": null}, "structure": {"cell": {"a": 4.413, "c": 8.53}, "sites": [["La", "1a", 0, 0, 0], ["Ce", "1b", "1/3", "2/3", 0.3966], ["Ge", "1c", "2/3", "1/3", 0.1998], ["Cl", "1a", 0, 0, 0.5624], ["Cl", "1b", "1/3", "2/3", 0.8266]], "relaxed_in": "r²SCAN+rVV10", "starting_structure": "a calculated one from the Open Quantum Materials Database"}, "ground_state": {"method": "r²SCAN+rVV10", "program": "dft", "energy_above_hull_meV_per_atom": 0, "magnetic_order": "antiferromagnetic"}, "notes_on_the_results": {"notes": ["Because of the f moments of Ce, none of the figures below is given as a value.", "They are fitted to E = −Σ J e·e over pairs of unit vectors, so a positive J favours parallel spins. There are 4 couplings, out to 8.8 Å, which take in those of longer bonds. The fit misses the energies by 0.01 meV per spin, where those energies span 1.8 meV per spin. The spins are Ce 1.0 μB, by the orders' net moments. Spin–orbit coupling is left out, and the functional describes the f moments of Ce badly, so what follows may be far from the truth. One of the orders lies 0.37 meV per spin below the calculated order.", "The chief couplings in meV, each with the first atom's number of such neighbours and how their spins lie: Ce–Ce −0.45 (6 at 4.41 Å, 67% opposed), +0.09 (6 at 7.64 Å, 67% opposed), +0.01 (2 at 8.53 Å, opposed), −0.04 (6 at 8.83 Å, parallel).", "All of one atom's couplings add up to: Ce +0.45 meV. In such a sum each counts as positive where it favours this order. In the model, parallel spins lie 1.4 meV per spin above this order, with the structure held.", "Cooled in UppASD, the model ends in a spiral or canted state, 0.81 meV per spin below this order. That gain is 78.4% of the cooled state's energy. In that state the Ce–Ce pairs at 4.41 Å that are parallel in this order have a mean cosine of −0.50, and the Ce–Ce pairs at 4.41 Å that are opposed in this order have a mean cosine of −0.50.", "In a classical Monte Carlo (UppASD) the cooled state orders at 4.1 K, against 8.0 K in mean field. That state isn't the collinear order that was calculated. In one direction its order has next to no stiffness, since its layers or chains are hardly coupled or since couplings cancel, and a lone layer or chain of such spins never quite orders. So the Monte Carlo's figure is only an estimate: the temperature at which the order spreads across the finite sample that was simulated, or across one of its layers. Whether and where the real crystal orders would depend on its anisotropy and on quantum fluctuations, which are left out. The Curie–Weiss temperature is −9.2 K for these classical spins.", "The remaining notes are on the crystal's structure and ground state.", "The crystal's relaxation moved far from the starting structure."]}, "run_times": {"this_property": ["r²SCAN+rVV10 single point, 12 runs (spin-polarised): from 19 s (10 atoms, 72 k-points) to 6.1 min (20 atoms, 36 k-points) on 16 vCPUs, summing to 27 min.", "r²SCAN+rVV10 single point, 2 runs (10 atoms, 98 k-points, spin-polarised): 1.7 to 2.5 min each on 4 vCPUs (Intel Xeon).", "UppASD, classical Heisenberg Monte Carlo temperature scan with the model's ground state (2 spins and 20 couplings per cell, supercells of some thousands of spins): 44 s on 16 vCPUs (AMD EPYC).", "Together these used 7.8 vCPU-hours."]}}